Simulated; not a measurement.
{"property": "migration barrier of a dopant or an impurity", "host": "WSe2", "host_structure": "bulk 2H", "guest": "Sb", "defect": "interstitial Sb", "charge": 3, "unpaired_electrons": 0, "choice_of_charge": "A rough first look in r²SCAN tried the charges +3, +1, 0 and −1. This one was taken as the lowest of those over part of the gap. It needn't be the stable one at a given Fermi level.", "definition": "The highest point of the lowest path that was found on which the guest can travel without end in at least one direction, counted from the defect's lowest form (a form is a relaxed local minimum), at a fixed charge and spin. As for diffusion in equilibrium, the path needn't pass through that form, though a guest that starts there has to get out of it first. The guest may take a host atom's site while that atom stays beside it (within 3.3 Å for the lowest form, unless the path has a lower one, and about 4.7 Å on the way, or 0.3 Å more in the larger cell). It leaves out the energy to form the defect, and any trapping at others.", "method": "Plane-wave PAW DFT in our DFT code, on the host's measured lattice (Schutte et al., 1987, doi:10.1016/0022-4596(87)90057-0), with the supercell fixed and all atoms free, but for one far atom in each layer, whose two coordinates along the layer were fixed to keep the layers in register. Forms were relaxed from many starts and joined by climbing-image elastic bands, in r²SCAN at 420 eV, in 72 sites with one mean-value k-point. The search then went on from its low forms and hops in 192 sites with one mean-value k-point. In all it took 59 relaxations and 25 bands in r²SCAN. r²SCAN's barrier is from single points on the deciding structures, at 520 eV with 2×2×2 k-points. HSE06's adds to each of those the change from r²SCAN to HSE06 in the 72-site cell, where both relaxed the forms and the bands. HSE06 had no search of its own. The barrier has no spin polarisation. Single points at 420 eV, with the searches' k-points, then tested the lowest form and the highest saddle against r²SCAN's triplet and, if that lay under 2.5 eV above, against a start with opposite spins. Warnings about magnetism can come from those. A charged cell has a uniform background, and no correction, which would nearly cancel in a barrier. There is no zero-point, thermal, spin–orbit or added dispersion term.", "known_errors": "Against measured barriers of interstitials, r²SCAN missed 13 in covalent semiconductors, mostly silicon, by 0.11 eV on average (at worst 0.75 too low); 5 of H, Li and He in TiO₂, SnO₂ and In₂O₃ by 0.42 eV on average (at worst 1.15 too low); and 10 loosely measured ones, most in nitrides, by 0.43 eV on average (at worst 1.15 too low). HSE06 did about as well. None was of a halogen or in HfO₂, ZrO₂ or Al₂O₃, and a measured barrier can include trapping or be along a harder direction. The search can miss a lower form or path. A second one, with other random starts and twice the effort, moved 3 of 97 barriers by over 0.1 eV. VASP, on the same structures, came within 0.02 eV of 18 r²SCAN barriers of closed-shell defects in hosts with a gap, on average, and 0.11 at worst.", "doubts": ["Some of these results are doubtful; see the notes after them."], "migration_barrier_eV": {"r2SCAN": null, "HSE06": null}, "why_null": {"r2SCAN": "In r²SCAN, at the saddle, holes have spread into the host's valence band, so the defect doesn't hold this charge there.", "HSE06": "In r²SCAN, at the saddle, holes have spread into the host's valence band, so the defect doesn't hold this charge there."}, "path": {"about": "Structures and energies here are r²SCAN's as relaxed, before the final single points, and energies count from form A. A letter stands for all of a form's copies by symmetry, and a hop may be taken either way. Up to five of the lowest forms are listed, with those on the path. Other atoms than those named may lie well off their sites.", "forms": {"A": {"r2SCAN_energy_eV": 0.0, "is": "Sb between the sites. Nearest to the guest are 6 Se at 2.65 Å."}, "B": {"r2SCAN_energy_eV": 1.35, "is": "Sb between the sites. Nearest to the guest are 2 Se at 2.39 to 2.58 Å, 1 W at 2.81 Å and 2 Se at 2.82 Å."}, "C": {"r2SCAN_energy_eV": 2.37, "is": "Sb 0.9 Å from a site of W, with a displaced W atom 2.5 Å from it. Nearest to the guest are 2 Se at 2.47 Å, 1 W at 2.48 Å and 2 W at 2.68 Å."}, "D": {"r2SCAN_energy_eV": 3.25, "is": "Sb between the sites, with a displaced W atom 2.5 Å from it. Nearest to the guest are 2 Se at 2.44 to 2.49 Å, 3 W at 2.55 to 2.76 Å and 3 Se at 2.80 to 2.97 Å."}, "E": {"r2SCAN_energy_eV": 4.62, "is": "Sb between the sites, with a displaced Se atom 2.4 Å from it. Nearest to the guest are 1 Se at 2.40 Å, 3 W at 2.52 to 2.55 Å and 1 Se at 2.70 Å."}}, "hops": [{"hop": 1, "between": ["A", "A"], "largest_moves": "Sb by 3.3 Å", "r2SCAN_energies_along_it_eV": [0.0, 0.18, 0.62, 0.74, 0.73, 0.44, 0.07, 0.0], "is_the_highest": true}], "a_sequence_of_hops_that_repeats": [1], "at_the_highest_saddle": "Nearest to the guest are 2 Se at 2.48 Å and 4 Se at 2.97 to 2.98 Å."}, "r2SCAN_as_relaxed_by_sites_in_the_supercell_eV": {"72": 1.2, "192": 0.74, "72, for the larger cell's form and saddle": 1.19}, "structures": {"about": "The cells are the host's measured ones. The atoms are those within 4.5 Å of the guest, in Å from it, as r²SCAN relaxed them. The saddle needn't lie beside the lowest form.", "space_group": "P6_3/mmc (194)", "conventional_cell_ang": [[3.282, 0.0, 0.0], [-1.641, 2.842, 0.0], [0.0, 0.0, 12.96]], "supercell_ang": [[13.128, 0.0, 0.0], [-6.564, 11.369, 0.0], [0.0, 0.0, 25.92]], "lowest_form": ["Sb 0.00 0.00 0.00", "Se 0.00 -1.97 -1.77", "Se -1.71 -0.99 1.77", "Se 0.00 1.97 1.77", "Se 1.71 -0.99 1.77", "Se -1.71 1.00 -1.77", "Se 1.71 0.99 -1.77", "W -1.67 -0.96 -3.38", "W 1.67 -0.96 -3.39", "W 1.67 0.96 3.39", "W -1.67 0.96 3.39", "W 0.00 -1.93 3.39", "W 0.00 1.93 -3.39", "Se -3.28 -1.89 -1.68", "Se 3.29 1.90 1.68", "Se 3.29 -1.89 -1.68", "Se -3.29 1.90 1.68", "Se 0.00 -3.80 1.68", "Se 0.00 3.80 -1.68"], "highest_saddle": ["Sb 0.00 0.00 0.00", "Se -0.01 -1.30 -2.11", "Se 0.00 1.29 2.12", "Se 1.64 1.79 -1.71", "Se -1.65 1.79 -1.71", "Se -1.65 -1.79 1.71", "Se 1.65 -1.79 1.71", "W -0.01 0.84 -3.43", "W 0.00 -0.85 3.44", "Se 3.25 -1.07 -1.74", "Se 3.25 1.06 1.74", "Se -3.25 1.06 1.74", "Se -3.26 -1.07 -1.73", "W 1.76 -2.08 -3.54", "W 1.76 2.07 3.54", "W -1.76 2.07 3.54", "W -1.76 -2.08 -3.54"]}, "notes_on_the_results": {"doubts": ["r²SCAN's barrier changed by -0.45 eV from the smaller supercell to the larger, so it may not be converged in the cell's size. The larger has twice as many layers but is only 15% wider, so the guest is hardly more dilute along them.", "At the highest saddle the closed shell isn't the lowest electronic state. With opposite spins free to part, and no net moment, a single point is lower in r²SCAN by 0.11 eV. In r²SCAN a state with two unpaired electrons is 0.11 eV lower than the closed shell. The barrier as calculated is the closed shell's, and so may be too high."]}, "warnings_in_any_run_including_those_set_aside": {"cutoff_below_recommended": "The cutoff of 420 eV is below the recommended 500 eV.", "neb_end_point": "The last end point has a residual force of 0.0781 eV/Å, so the barrier from this end point is underestimated.", "neb_electronic_states": "The barrier may be based on energies from two different electronic states.", "barrier_in_doubt": "The path is highest at an end point, so it has no barrier, to the accuracy of force_tolerance.", "lost_moment": "An atom or the cell lost its initial magnetic moment."}, "run_times": ["a first look at one charge, with several r²SCAN relaxations side by side, in our DFT code (73 atoms): 341 s on 16 vCPUs (AMD EPYC).", "a stretch of the search, which is many r²SCAN relaxations and elastic bands, in our DFT code (73 atoms): 5,334 s on 16 vCPUs (AMD EPYC).", "r²SCAN single point, in our DFT code, 2 runs (73 atoms): 29 to 42 s each on 16 vCPUs (AMD EPYC).", "a stretch of the search, which is many r²SCAN relaxations and elastic bands, in our DFT code (193 atoms): 5,399 s on 32 vCPUs (AMD EPYC).", "r²SCAN single point, at the higher cutoff and on the finer mesh, in our DFT code, 2 runs (193 atoms): 661 to 825 s each on 16 vCPUs (AMD EPYC).", "relaxations in r²SCAN and then in HSE06, in our DFT code (73 atoms): 165 s on 16 vCPUs (AMD EPYC).", "elastic bands in r²SCAN and then in HSE06, with their ends' relaxations, in our DFT code (73 atoms): 971 s on 16 vCPUs (AMD EPYC).", "HSE06 single point, in our DFT code (73 atoms): 95 s on 16 vCPUs (AMD EPYC).", "r²SCAN single points that test a closed shell against spin-polarised states, in our DFT code (193 atoms): 687 s on 32 vCPUs (AMD EPYC).", "r²SCAN and HSE06 single points that test a closed shell against spin-polarised states, in our DFT code, 2 runs (73 atoms): 716 to 785 s each on 16 vCPUs (AMD EPYC)."]}